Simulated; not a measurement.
{"title": "F• breaking the Si–Si back bond of (*Si)(*SiH)₂SiF, on Si(110), with one H on each top Si atom", "sort": "a radical's attack on a back bond", "process": "chemical etching, by neutral molecules or atoms in a vacuum, with no ions, light or solvent", "equation": "(*Si)(*SiH)₂SiF + F(g) → (*SiH)₂SiF₂ + *Si•", "notation": "A star marks an atom that is bound to the rest of the solid, a dot a dangling bond, and (g) one molecule or atom in the gas.", "surface": "Si(110), with one H on each top Si atom. On the reacting Si atom, F took the place of H.", "molecules": ["F, fluorine atom"], "series": [{"series": "A radical breaks one of a surface atom's bonds (the etchant: F; the surface: Si(110), with one H on each top Si atom; the site: 1; the atom's end groups: F; the atom's bonds to the solid: 3; the atom that the radical attacks: the reacting one; the kind of bond: one to the solid)", "what_changes": "the bond", "here": "to *Si (a back bond)"}, {"series": "A radical breaks one of a surface atom's bonds (the etchant: F; the atom's end groups: F; the atom's bonds to the solid: 3; the atom that the radical attacks: the reacting one; the kind of bond: one to the solid)", "what_changes": "the surface and its site, and where an atom has unlike bonds the one that breaks", "here": "Si(110), with one H on each top Si atom; site 1; (*Si)(*SiH)₂SiF; bond to *Si (a back bond)"}, {"series": "A radical breaks one of a surface atom's bonds (the etchant: F; the surface: Si(110), with one H on each top Si atom; the site: 1; the atom's end groups at first: F; the atom that the radical attacks: the reacting one; the kind of bond: one to the solid; the earlier steps' gas: HF)", "what_changes": "the number of earlier steps on that atom, and where an atom has unlike bonds the one that breaks", "here": "0, (*Si)(*SiH)₂SiF, bond to *Si (a back bond)"}, {"series": "A radical breaks one of a surface atom's bonds (the etchant: X; the surface: Si(110), with one H on each top Si atom; the site: 1; the bond: to *Si (a back bond); the atom's end groups: X; the atom's bonds to the solid: 3; the atom that the radical attacks: the reacting one)", "what_changes": "the halogen X", "here": "F"}], "method": {"slab": "The slab was cut from the bulk crystal, with 5 atomic layers and an H-capped back. The lowest layer and its H are held. For this record DFT relaxed all but the 24 held atoms of the slab's 84 (Si₆₀H₂₃F), in a periodic cell of 11.53 by 10.87 Å at 90° (1.25 nm²) that is 25 Å high. The cell's sides and the held atoms' places were set beforehand, with our DFT code, another plane-wave PAW code.", "dft": "Plane-wave PAW DFT in VASP 6.6.1, with a cutoff of 500 eV, a 2×2 mesh of k-points shifted from Γ by 0.5 and 0.5 of a step, Gaussian smearing of 0.01 eV and a dipole correction. Each gas is one molecule in a box, at the same cutoff. The PAW datasets are VASP's F_GW_new, H_GW and Si, whose projectors are applied in real space on slabs. Structures were converged on r²SCAN+rVV10's own forces, to 0.03 eV/Å unless a doubt says otherwise, by our optimiser, in which a learned potential only chooses the next point. Each energy is then a single point from a fresh start, with its total moment held at a whole number. Where a closed shell on a slab had orbitals that polarise easily, or a narrow gap, a start with opposed moments was tried too, and a triplet if that won, if the gap was narrow or, in r²SCAN+rVV10, if one atom had filled and empty levels close together. A molecule with a small gap was tried at other total moments. Other methods began from r²SCAN+rVV10's moments, and on a slab kept an open shell's total. The lowest state is given, and that search can miss a lower one. The values in HSE06-D3(BJ), rev-vdW-DF2 and RPBE are such single points on r²SCAN+rVV10's structures, and not those methods' own minima or saddles. RPBE has no dispersion term, so can put a state that dispersion binds, as it does a large adsorbed molecule, far too high. Short launches in RPBE start each run, seed its spins, and print the charges of r²SCAN+rVV10's orbitals, which they then hold still. Their energies and forces, of which VASP can warn, aren't used. HSE06's exact exchange is on VASP's coarser grid (PRECFOCK = Fast), which by an estimate puts about 1% of such cases off by 0.02 to 0.05 eV, or over 10% of a small value.", "search": "Paths were searched with the potential PET-MAD (PET-MAD-S 1.6, learned from r²SCAN without spin), with D3(BJ) added. From 1 choice of reacting atoms it relaxed 80 poses with the bonds half made, tried to climb from 1 of them to saddles, and drove the bonds from 26 other starts, and found 0 paths. The lowest paths, if any, were then tried in DFT. A lower path, or another reaction altogether, may exist. Any barrier between the gas and the path's start wasn't searched for in DFT. Beside those counts, a second search from 21 new starts, with another learned potential, offered DFT two further paths. Paths that begin after some other reaction were refused. That was so for 26 of the first search's tries, so another reaction may come first. The lowest product was also sought by a second search, from new starts. Products with no other broken bond were also sought from every side of the bond. DFT's best path from those searches began with the radical already bound, with its top at -3.10 eV from the reactants apart in r²SCAN+rVV10. In a further try DFT led the etchant to the bond along 5 open lines, which PET-MAD had helped to choose. On a line, one of the etchant's atoms was held near points 0.2 Å apart while the rest relaxed roughly, and was then let go. Saddles were sought freely from the humps of any line that ended as asked. Of 5 starts, 2 gave the step's new bonds with no other change, and 3 took the etchant to another atom or bond. The path that is given came from that try.", "clusters": "A value “on a cluster” is the slab's in HSE06-D3(BJ), plus the named method's less HSE06-D3(BJ)'s on H15F2Si7, which is cut from each structure around the reacting atoms, with H on its 13 cut bonds. A gas is its own cluster. Those runs are PySCF's, all-electron and scalar-relativistic (X2C), with density fitting and no counterpoise correction. The functionals are in x2c-TZVPPall with added diffuse functions, and the VV10 and rVV10 terms are evaluated on densities that were converged without them. Whatever the cluster leaves out, such as most of a molecule's binding by dispersion, stays the hybrid's. As a test of the cut, the change from r²SCAN+rVV10 to HSE06-D3(BJ) in the reaction energy differs by 0.03 eV between cluster and slab, or 1% of that value. In six steps of deposition, ωB97M-V's values on a cluster lay a mean 0.07 eV (6%) from its values on the whole slab in our DFT code, mostly binding more, and 0.19 eV (25%) for one adsorption.", "zero_point_terms": "They are harmonic, from the vibrations of 11 atoms at and around the reacting bonds, with all the others held. DFT's are from central differences of 0.03 Å, which soften the turning of an X–H, so that a free H₂'s or HF's reads up to about 200i cm⁻¹. "}, "known_errors": ["For five abstractions of H from silanes and germane by H or Br atoms in the gas, whose measured activation energies are 0.03 to 0.22 eV, r²SCAN+rVV10 and HSE06-D3(BJ) gave no barrier, and CCSD(T) on r²SCAN+rVV10's paths was 67% too low, so all missed our mark. The highest step of one atom's removal didn't predict the measured activation energies of eight whole etches of Si and SiO₂, and missed our mark. Three of those, all by halogens or their atoms, had a stage for which no path to a stable product was found, and the other five were off by 0.8 eV on average (about 80%). These checks, and any counts of repeated searches, are from calculations in our DFT code, another code. The quickest 26 of 28 steps that were searched afresh in both codes had the same sort of outcome, though in one a search found only a part of the path. Their r²SCAN+rVV10 barriers and other energies differed by a mean 0.018 eV (under 2%), and by at most 0.05 eV but for two reaction energies (0.13 and 0.28 eV), whose searches probably found different products. The other 2 weren't compared.", "In a random 44 steps with a whole barrier, a harder search from another seed moved that by a mean 0.04 eV (3%), and lowered no highest saddle by over 0.05 eV, but in two it found only a barrier 0.3 or 0.5 eV (5 or 48%) higher. Of eight with a partial or stray path, it lowered one by 1.05 eV (75% of those barriers' mean). Of 11 with no barrier, it gave a saddle in one. ", "Energies are electronic ones, extrapolated to no smearing, with no zero-point, thermal or entropy terms and no spin–orbit coupling. They hold for this slab and coverage, and the slab's size wasn't varied for this case."], "doubts": ["Semilocal DFT spreads an unpaired electron too widely, which usually lowers a radical's barriers, and can remove them."], "reacting_bonds": {"mechanism_searched": "The radical binds to the reacting Si atom, and the bond parts. An attack on the bond's other atom is another step.", "site_and_mechanism": "directly", "bonds_to_form": ["Si49–F85"], "bonds_to_break": ["Si49–Si46"]}, "outcome": "No barrier was found along this path. DFT followed it to the reacted state. It starts 0.66 eV below the reactants apart, with the gas's nearest atom 2.7 Å from one of the surface's. The etchant was led in along one line, and was let go 2.2 Å from the atom at which it was aimed. From any point to a later one the energy rose by no more than 0.01 eV. A free etchant may well be drawn to another atom first.", "values": [{"quantity": "barrier from the path's start to its end", "definition": "No saddle was found, in r²SCAN+rVV10. The other methods didn't test that.", "eV": {"r²SCAN+rVV10": 0.0}}, {"quantity": "reaction energy", "definition": "The energy of the path's end less that of the reactants apart. It's negative where the step releases energy. The product is the minimum in which this path ends, and may not be the lowest.", "eV": {"r²SCAN+rVV10": -3.67, "HSE06-D3(BJ)": -3.47, "rev-vdW-DF2": -3.8, "RPBE": -3.44, "ωB97M-V on a cluster": -3.6}, "agreement": "The slab's 3 methods with dispersion agree on the sign, and span 0.33 eV, or 9% of r²SCAN+rVV10's value. RPBE, without dispersion, has the same sign as r²SCAN+rVV10.", "zero_point_term_to_add_eV": {"r²SCAN+rVV10": 0.06}}], "notes": ["A separate search over sites and conformers found no product of this equation alone that lies more than 0.05 eV below this path's."], "states": {"about": "All of these are r²SCAN+rVV10's, unless a key names another method. An atom's number is its place in the cell, and a bonded neighbour is any atom within about 1.3 times the sum of the covalent radii, which at a saddle can be a mere contact. Energies count from the surface before the step, with any arriving gas far away. Stiff vibrations are the harmonic ones above 1300 cm⁻¹, of the atoms around the reacting bonds alone. An atom's moment is that within its Voronoi cell. A slab's gap and edges are those of the whole thin slab at its k-points, surface states and underside included, so they aren't the material's own. Those points omit Γ, so they can overstate even the slab's gap, and serve only to compare states. The dipole is the whole cell's, and is positive where its positive end is on top. Bader's charges are left out where their basins were doubtful, and on a slab with covalent bonds between like atoms, where their signs can mislead. Hirshfeld's are on another scale, and are usually several times smaller. ", "in_order": [{"state": "the surface before the step", "is": "a minimum", "lengths_Å": {"Si49–Si46": 2.35}, "stiff_vibrations_per_cm": [2146, 2149], "bonded_neighbours_Å": {"Si46": "Si49 2.35, Si28 2.35, Si37 2.35, Si39 2.35", "Si49": "F84 1.62, Si58 2.34, Si56 2.35, Si46 2.35"}, "hirshfeld_charges_e": {"Si46": -0.01, "Si49": 0.18}, "gap_eV": {"r²SCAN+rVV10": 2.08, "HSE06-D3(BJ)": 2.51}, "band_edges_from_the_vacuum_eV": {"r²SCAN+rVV10": {"highest_filled": -5.45, "lowest_empty": -3.37}, "HSE06-D3(BJ)": {"highest_filled": -5.7, "lowest_empty": -3.18}}, "dipole_e_Å": -0.1}, {"state": "the arriving gas", "is": "an atom of F", "bonded_neighbours_Å": {"F85": "none"}, "hirshfeld_charges_e": {"F85": 0.0}, "moments_muB": {"molecule": 1.0, "F85": 1.0}}, {"state": "the path's start", "is": "no minimum, but the outer end of the line along which the etchant was led", "energy_eV": -0.66, "lengths_Å": {"Si49–F85": 3.6, "Si49–Si46": 2.34}}, {"state": "the path's end", "is": "a minimum", "energy_eV": -3.67, "lengths_Å": {"Si49–F85": 1.6, "Si49–Si46": 3.58}, "stiff_vibrations_per_cm": [2135, 2136], "bonded_neighbours_Å": {"Si46": "Si28 2.32, Si39 2.33, Si37 2.33", "Si49": "F85 1.60, F84 1.61, Si56 2.36, Si58 2.36", "F85": "Si49 1.60"}, "hirshfeld_charges_e": {"Si46": 0.03, "Si49": 0.33, "F85": -0.2}, "moments_muB": {"cell": 1.0, "Si46": 0.59}, "gap_eV": {"r²SCAN+rVV10": 1.12, "HSE06-D3(BJ)": 1.49}, "dipole_e_Å": -0.23}]}, "structures": {"about": "Positions in Å of the reacting groups and the atoms that hold them, with the vacuum along +z. The minima and saddles are r²SCAN+rVV10's. The slab is periodic in its plane, so two bonded atoms may be printed a cell apart.", "the path's start": "Si28 5.77 4.09 11.01; Si37 3.85 1.36 12.97; Si39 7.69 1.35 12.97; Si46 5.77 2.72 12.91; Si49 5.77 4.10 14.80; Si56 3.85 5.44 14.90; Si58 7.69 5.45 14.91; F84 5.76 3.04 16.02; F85 5.82 5.82 17.96", "the path's end": "Si28 5.77 4.09 11.02; Si37 3.84 1.35 12.97; Si39 7.69 1.35 12.97; Si46 5.77 2.67 12.86; Si49 5.76 4.69 15.81; Si56 3.74 5.54 14.95; Si58 7.79 5.54 14.95; F84 5.76 3.09 15.93; F85 5.76 5.17 17.35"}, "run_times": ["search for the step's paths with the learned potential PET-MAD and D3(BJ) (85 atoms): 1,635 s on 16 vCPUs (AMD EPYC).", "starts for a second search with the learned potential PET-MAD and D3(BJ) (85 atoms): 90 s on 8 vCPUs (AMD EPYC).", "searches for saddles and their ends with a learned potential, and not DFT (85 atoms): 47 s on one shared H100.", "single points on a second search's paths with the learned potential PET-MAD and D3(BJ) (85 atoms): 75 s on 4 vCPUs (AMD EPYC).", "search for the lowest product with the learned potential PET-MAD and D3(BJ) (85 atoms): 105 s on 16 vCPUs (Intel Xeon).", "first guesses at the step's saddles with the learned potential PET-MAD and D3(BJ) (85 atoms): 100 s on 16 vCPUs (AMD EPYC).", "relaxations with a learned potential, and not DFT (85 atoms): 13 s on one shared H100.", "checks of the proposed structures with the learned potential PET-MAD and D3(BJ) (85 atoms): 16 s on 8 vCPUs (AMD EPYC).", "search for open lines to the bond with the learned potential PET-MAD and D3(BJ) (85 atoms): 446 s on 16 vCPUs (Intel Xeon).", "search for an intact product with the learned potential PET-MAD and D3(BJ) (85 atoms): 236 s on 16 vCPUs (AMD EPYC).", "single points of a molecule or a capped cluster in HSE06-D3(BJ), ωB97M-V, r²SCAN+rVV10, in a triple-zeta basis, in PySCF, 3 runs (1 to 24 atoms): 9 to 671 s each on 8 vCPUs (AMD EPYC, Intel Xeon)."]}